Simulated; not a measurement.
{"formula": "CrPu(BO3)2", "space_group": "R-3", "property": "magnetic ground state among collinear orders", "method": {"name": "r²SCAN+U (U = 1 eV on Cr)", "program": "dft", "known_error": "On oxides and halides with a U in our tests, it told rightly whether a magnet has a net moment or is an antiferromagnet in 158 of 184, missed measured ordered moments by 0.3 μB on average, and gave an order to 10 of 11 that really have none."}, "notes": ["The moments are spins alone, and a site's is that within a sphere whose radius is about 0.4 of its atom's shortest bond.", "The values with spin–orbit coupling rest on a further run, with no atom moved and the spins started along c. All the others leave it out. A small change in an actinide's spin doesn't show that the coupling matters little.", "A partly filled 5f shell has several states in r²SCAN, and a calculation can end in one that is up to 0.1 eV per atom above the lowest, with another gap and another ranking of the magnetic orders.", "The moments on plutonium are the spins alone, without the orbital moment, which opposes the spin and is usually as large or larger. The real moments on plutonium, and their order, may be quite different, or they may vanish. With five 5f electrons plutonium's real moment is about 1 μB at most, and with six it is zero, so a larger spin here doesn't mean a larger real moment.", "r²SCAN puts the filled 5f levels of plutonium too high and the empty ones too low, so the real gap may be much wider than r²SCAN's, as it was by 1.5 to 2 eV in our tests of three dioxides.", "With spin–orbit coupling a gap in r²SCAN+U is usually too narrow, so it needn't be nearer the real one than the gap without."], "caution": "Some of these results are doubtful; see the notes after them.", "structure": {"cell": {"a": 4.799, "c": 16.199}, "sites": [["Cr", "3a", 0, 0, 0], ["Pu", "3b", 0, 0, 0.5], ["B", "6c", 0, 0, 0.2639], ["O", "18f", 0.0301, 0.4008, 0.4064]], "relaxed_in": "r²SCAN+U (U = 1 eV on Cr)", "starting_structure": "a calculated one from the Alexandria database"}, "values": {"magnetic_order": "ferromagnetic", "kind_of_order_is_decided_in_this_method": true, "net_moment_μB_per_formula_unit": 8.0, "magnetisation_T": 0.87, "site_moments_μB": {"Cr": 2.49, "Pu": 4.48}, "with_spin_orbit": {"sizes_of_spin_moments_μB": {"Cr": 2.5, "Pu": 4.34}, "net_spin_moment_μB_per_formula_unit": 7.88}, "without_it_on_the_same_k_points": {"sizes_of_spin_moments_μB": {"Cr": 2.49, "Pu": 4.48}, "net_spin_moment_μB_per_formula_unit": 8.0}, "list_of_orders": [{"order": "parallel spins", "energy_meV_per_magnetic_atom": 0}, {"order": "spins opposed in 1/6 of the Cr–Pu pairs at 3.87 Å and 1/3 of the Cr–Cr pairs at 4.80 Å", "energy_meV_per_magnetic_atom": 3.1}, {"order": "spins opposed in 1/3 of the Cr–Pu pairs at 3.87 Å and 2/3 of the Cr–Cr pairs at 4.80 Å", "energy_meV_per_magnetic_atom": 6.1}, {"order": "Cr opposed to Pu (spins opposed in all of the Cr–Pu pairs at 3.87 Å and none of the Cr–Cr pairs at 4.80 Å)", "energy_meV_per_magnetic_atom": 15.0}]}, "ground_state": {"method": "r²SCAN+U", "program": "dft", "energy_above_hull_meV_per_atom": 10}, "notes_on_the_results": {"notes": ["By their coarse meshes of k-points, the list's energies can be several meV off.", "This is the lowest state found from seven collinear starts. The list's distances and energies, per Cr or Pu atom, are from rougher runs with fewer k-points, on the structure relaxed from parallel spins. With the two compared states relaxed and with the full k-points, the best other state of short period (spins opposed in 1/3 of the Cr–Pu pairs at 3.87 Å and 2/3 of Cr–Cr at 4.80 Å) lies 5.9 meV per Cr or Pu atom higher. An order that turns over less often, as with two layers up and two down, or unevenly, as with one spin in four, lies closer to parallel spins, at +3.1 meV per Cr or Pu atom with the full k-points, but isn't counted as the best other state. The list leaves out further states, from +7.3 up."]}}